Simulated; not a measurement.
{"formula": "ZrFeGe3", "space_group": "Pbcm", "property": "magnetic ground state among collinear orders", "method": {"name": "r²SCAN", "program": "dft", "known_error": "On metals of V to Ni other than oxides and halides in our tests, it told rightly whether a magnet has a net moment or is an antiferromagnet in 82 of 96, made strong magnets' net moments 14% too large on average, and gave moments to 13 of 22 that have no magnetic order. Its competing phases and elements may have used any of our builds. Put on one zero, their energies agreed within 0.13 meV per atom in nine of ten, but about one magnetic run in fifty ended in another state."}, "notes": ["The moments are spins alone, and a site's is that within a sphere whose radius is about 0.4 of its atom's shortest bond.", "A label such as Ge2 counts that element's sites, in the structure's order.", "r²SCAN puts the magnetic metals Cr, Fe and Co too low in energy beside many of their compounds, so one that has been made can seem unstable, most of all where that element is among its competing phases.", "Plain r²SCAN's moments in the antiferromagnetic metals that we tested were about right where the measured ones are large, but 1 to 2 μB too high where those are about 2 μB or less. Plain r²SCAN also gives moments, small or large, to many metals that have no magnetic order."], "caution": "Some of these results are doubtful; see the notes after them.", "structure": {"cell": {"a": 11.652, "b": 5.369, "c": 5.327}, "sites": [["Zr", "4d", 0.1879, -0.0009, 0.25], ["Fe", "4c", 0.4044, 0.25, 0], ["Ge", "4c", 0.0008, 0.25, 0], ["Ge", "4d", 0.268, 0.5076, 0.25], ["Ge", "4d", 0.4266, 0.8666, 0.25]], "relaxed_in": "r²SCAN", "starting_structure": "a calculated one from the Alexandria database"}, "values": {"magnetic_order": "antiferromagnetic", "kind_of_order_is_decided_in_this_method": true, "net_moment_μB_per_formula_unit": 0.0, "site_moments_μB": {"Fe": [2.41, -2.41], "Ge2": [0.04, -0.04], "Ge3": [0.09, -0.09, 0.0]}, "list_of_orders": [{"order": "parallel spins", "energy_meV_per_magnetic_atom": 0}, {"order": "the ground state's order (spins opposed in none of the Fe–Fe pairs at 2.66 Å, half at 3.48 Å and half at 9.75 Å)", "energy_meV_per_magnetic_atom": 0.9}, {"order": "spins opposed in none of the Fe–Fe pairs at 2.66 Å, none at 3.48 Å and all at 9.75 Å", "energy_meV_per_magnetic_atom": 1.2}, {"order": "spins opposed in half of the Fe–Fe pairs at 2.66 Å, none at 3.48 Å and none at 9.75 Å", "energy_meV_per_magnetic_atom": 90}, {"order": "spins opposed in all of the Fe–Fe pairs at 2.66 Å, none at 3.48 Å and all at 9.75 Å", "energy_meV_per_magnetic_atom": 128}]}, "ground_state": {"method": "r²SCAN", "program": "dft", "energy_above_hull_meV_per_atom": 69}, "notes_on_the_results": {"notes": ["By their coarse meshes of k-points, the list's energies can be several meV off.", "Spins are parallel out to 2.66 Å, and opposed in half of the Fe–Fe pairs at 3.49 Å and in half at 4.39 Å. The spins form alternating (210) layers, 3.9 Å apart.", "This is the lowest state found from 22 collinear starts. The list's distances and energies, per Fe, are from rougher runs with fewer k-points, on the structure relaxed from parallel spins. With the two compared states relaxed and with the full k-points, this state lies 11.5 meV per Fe below parallel spins. The list leaves out further states, from +91 up.", "In its magnetic order, a distortion strains the crystal by up to 0.5% and shifts atoms by up to 0.06 Å, which is averaged out in the structure that is given."]}}